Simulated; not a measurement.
{"formula": "TaFe2B2", "space_group": "I4/mmm", "property": "Bader charges", "method": {"name": "r²SCAN, with Bader's analysis of the density", "program": "our DFT code", "known_error": "In our tests on over 100 crystals, our DFT code's and VASP's mean charges of an element differed by 0.01 e in the median, and by about 0.3 e at most, in perchlorates, where our DFT code's match a calculation with all the electrons."}, "notes": ["A Bader charge is not an oxidation state: in a salt it's usually smaller, and in an alloy it also counts how the atoms share the space.", "Our own script averages the atoms' charges, and gives any maximum of the density on a bond between two like atoms of a non-metal or metalloid to those atoms.", "Electrons between the atoms, as in an electride, count as an atom's unless the density has a maximum there.", "The values leave out spin–orbit coupling.", "The remaining notes are on the crystal's structure and ground state.", "r²SCAN puts the magnetic metals Cr, Fe and Co too low in energy beside many of their compounds, so one that has been made can seem unstable, most of all where that element is among its competing phases.", "r²SCAN can give a metal moments that are too large, or that the real one lacks, and can choose the wrong order."], "caution": "The crystal's structure or ground state is in some doubt; see the notes after the results.", "values": {"mean_charges_e": {"Ta": 1.6, "Fe": 0.18, "B": -0.98}, "mean_basin_volumes_Å3": {"Ta": 12.0, "Fe": 9.8, "B": 9.2}}, "structure": {"cell": {"a": 3.296, "c": 9.189}, "sites": [["Ta", "2a", 0, 0, 0], ["Fe", "4d", 0, 0.5, 0.25], ["B", "4e", 0, 0, 0.4054]], "relaxed_in": "r²SCAN", "starting_structure": "a calculated one from the Alexandria database"}, "ground_state": {"method": "r²SCAN", "program": "our DFT code", "energy_above_hull_meV_per_atom": 55, "magnetic_order": "ferromagnetic", "kind_of_order_is_decided_in_this_method": false}, "notes_on_the_results": {"notes": ["The remaining notes are on the crystal's structure and ground state.", "The magnetic order is undecided, since the lowest states are too close to rank with confidence."]}, "run_times": {"this_property": ["Our DFT code, r²SCAN single point with Bader charges (5 atoms, 1,728 k-points, spin-polarised): 43 s on 4 vCPUs (AMD EPYC)."]}}